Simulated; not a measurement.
{"formula": "Mo2NiPt", "space_group": "Pmmn", "property": "electric field gradients and quadrupole couplings", "method": {"name": "r²SCAN", "program": "our DFT code", "known_error": "These runs use's own PAW data, which differ from the ground state's."}, "notes": ["The gradients are for atoms at rest. Vzz is the tensor's principal value of largest size. A coupling is the size of eQVzz/h, for the isotope's tabulated quadrupole moment Q (Stone, IAEA, INDC(NDS)-0833, 2021).", "Spin–orbit coupling is left out, which can move the gradients at and beside Pt. In our tests it moved some heavy elements' by next to nothing, and Bi's in Bi₂Se₃ by over half.", "We haven't compared a gradient at Pt with measurement, so the known error doesn't cover it."], "caution": "Some of these results are doubtful; see the notes after them.", "structure": {"origin_choice": 2, "cell": {"a": 4.374, "b": 5.317, "c": 4.838}, "sites": [["Mo", "4e", 0.25, -0.0001, 0.1646], ["Ni", "2a", 0.25, 0.25, 0.6646], ["Pt", "2b", 0.25, 0.75, 0.6499]], "relaxed_in": "r²SCAN", "starting_structure": "a calculated one from the Alexandria database"}, "values": {"sites": {"Mo": {"Vzz_1e21_V_per_m2": -5.44, "asymmetry": 0.76, "isotope": "95Mo", "quadrupole_coupling_size_MHz": 2.89, "highest_NQR_line_MHz": 0.795}, "Ni": {"Vzz_1e21_V_per_m2": -0.55, "asymmetry": 0.12, "isotope": "61Ni", "quadrupole_coupling_size_MHz": 2.15, "highest_NQR_line_MHz": 1.08}, "Pt": {"Vzz_1e21_V_per_m2": 7.96, "asymmetry": 0.11, "Vzz_axis": "along b (towards a neighbouring Ni)"}}}, "ground_state": {"method": "r²SCAN", "program": "our DFT code", "energy_above_hull_meV_per_atom": 19, "magnetic_order": "none"}, "notes_on_the_results": {"notes": ["By Löwdin's projections in our DFT code, Pt's d orbitals hold 8.80 electrons, and dxy + dx²−y² − (dxz + dyz)/2 − dz² is −0.07, with z along the axis of Vzz. These counts move charge from anions to cations, so they compare only between sites with like neighbours, and to about 0.03 electron. A positive imbalance makes Vzz more positive, but uneven p orbitals, which aren't counted, often outweigh it.", "The gradient at Pt is what is left of large parts that cancel.", "The gradient at Ni is less sure than the known error says. In our repeats of gradients over 0.3 × 10²¹ V/m² that passed our other checks, our DFT code's and VASP's sizes differed by over a quarter at 17 of 48 sites of Ni, against 4% of the sites of most other elements.", "At Mo and Ni, a coarser mesh of k-points may change the gradient by up to a quarter, or by 0.04 × 10²¹ V/m² where it is small."]}, "run_times": {"this_property": ["Our DFT code, r²SCAN single point with electric field gradients (8 atoms, 3,432 k-points): 71 s on 4 vCPUs (Intel Xeon).", "Our DFT code, r²SCAN single point with electric field gradients on a coarser k-mesh as a check (8 atoms, 1,680 k-points): 59 s on 4 vCPUs (Intel Xeon).", "Our DFT code, r²SCAN single point (8 atoms, 784 k-points): 31 s on 4 vCPUs (AMD EPYC).", "Together these used 11 vCPU-minutes."]}}